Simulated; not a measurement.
{"material": "amorphous Ti₀.₇Zr₀.₃O₂ on 4H-SiC", "family": "amorphous insulators on GaN and silicon carbide", "design": {"channel": "4H-SiC", "host": "Ti", "guest": "Zr", "share": 0.3, "nitrogen": 0}, "what": "one cell of amorphous Ti₀.₇Zr₀.₃O₂", "formula": "Ti24Zr10O68", "method": "Quenched from the melt with the learned potential PET-MAD, which also gave the vibrations, and relaxed with its cell in r²SCAN (our DFT code). The gap with vibrations is from one snapshot, so its difference from the gap at rest is noisy. A gap is at Γ. It passes over one filled level for every 20 anions, and up to as many empty ones that are spread over fewer than ten atoms. The number of empty levels that are passed over is 2 in r²SCAN, 1 in HSE06, and in dielectric-dependent PBE0 1 at rest and 1 in the snapshot. So those four gaps may not all end on the same level. With 1 empty level passed over in each, and the same filled ones, the gaps would be 3.43, 4.65, 5.11 and 4.75 eV. Our DFT code is version 0.2.0, and VASP is version 6.6.1, in our patched build r10. PET-MAD gives forces in two ways, as the gradient of its energy and by a quicker direct prediction, which needn't agree with it. This cell was quenched with the gradient, and the glasses in the method's own check against measurements with the direct forces. The optical permittivity is from r²SCAN in VASP.", "check_against_measurements": {"summary": "Barriers for holes were compared with 18 photoemission values from three groups, mostly of simple oxides on GaN. A change of insulator within one group's values was 0.63 eV off, against 1.03 eV for predicting no change, but among the metal oxides alone it was hardly better than predicting no change. Barriers for electrons failed the same check (1.6 eV off, no better than no change), and oxynitrides, the interface's own dipole and the other properties are unchecked.", "properties": {"barrier for holes": {"bar": "missed, with an error in a change of 0.63 eV, where 0.5 was allowed and predicting no change gives 1.03", "least_change_taken_as_resolved": "0.65 eV"}}, "failed": {"barrier for electrons": "an error in a change of 1.63 eV, against a bar of 0.50 and 1.60 for predicting no change"}}, "known_limit": "Against 12 measured cases on GaN and SiC, ten of this method's conduction edges were within about 0.8 eV, as often high as low. MgO's was about 3 eV too low, and that of an oxide of Al and Ti 1.5 eV too high. So a change in the barrier for electrons between insulators was no better than predicting none.", "caveats": ["By our own rule, a cell is partly crystallised if its cations' strongest Bragg peak is over half a perfect crystal's. Glassy ones have 0.15 to 0.4 of it, and some lie between.", "The hybrid's gaps of these glasses can miss those of real films by about 2 eV either way. Silica's is 9.9 eV against a measured 8.9 (Afanas'ev and Stesmans, 2000), and MgO's barriers on GaN are 2.3 eV for holes and 0.1 for electrons, against a measured 1.2 and 2.8 (Supardan and colleagues, 2019)."], "quench_ps": 14.7, "partly_crystallised": false, "density_g_cm3": 3.687, "optical_permittivity_zz": 4.575, "gap_ev": {"r2scan": 3.506, "hse06": 4.646, "dielectric_dependent_pbe0": 5.111, "dielectric_dependent_pbe0_with_vibrations": 4.745}, "cations": {"Ti": {"anions_around": 5.417, "median_bond_angstrom": 1.917}, "Zr": {"anions_around": 6.6, "median_bond_angstrom": 2.132}}, "largest_force_left_ev_angstrom": 0.039, "structure_from_learned_potential": {"lattice_angstrom": [[11.285, 0.0, 0.0], [0.0, 11.285, 0.0], [0.0, 0.0, 11.285]], "sites_fractional": [["O", 0.6284, 0.5026, 0.8559], ["O", 0.5945, 0.5524, 0.3079], ["O", 0.1632, 0.7662, 0.975], ["O", 0.7907, 0.3898, 0.3591], ["Zr", 0.7873, 0.8074, 0.8668], ["O", 0.6983, 0.2473, 0.8976], ["O", 0.4888, 0.9482, 0.0719], ["O", 0.4051, 0.8221, 0.6711], ["O", 0.6262, 0.2552, 0.4647], ["Zr", 0.8116, 0.7496, 0.5934], ["Ti", 0.2794, 0.9136, 0.7211], ["Ti", 0.7712, 0.5053, 0.7394], ["O", 0.2149, 0.9948, 0.3338], ["O", 0.4673, 0.5868, 0.7209], ["Ti", 0.6285, 0.4347, 0.4215], ["O", 0.8933, 0.9542, 0.8646], ["O", 0.5282, 0.3412, 0.2828], ["Ti", 0.7408, 0.0267, 0.5575], ["Zr", 0.6666, 0.9536, 0.108], ["O", 0.7262, 0.6784, 0.7409], ["O", 0.8401, 0.1379, 0.5116], ["O", 0.9901, 0.1644, 0.9926], ["O", 0.0827, 0.149, 0.4806], ["O", 0.6592, 0.119, 0.6776], ["Ti", 0.1364, 0.2389, 0.085], ["O", 0.6554, 0.1043, 0.222], ["Ti", 0.1303, 0.995, 0.4696], ["Ti", 0.4814, 0.5646, 0.8982], ["O", 0.999, 0.27, 0.194], ["O", 0.2214, 0.3718, 0.1047], ["O", 0.8465, 0.4544, 0.8668], ["O", 0.0241, 0.8771, 0.3875], ["O", 0.3651, 0.967, 0.8509], ["O", 0.0769, 0.5613, 0.486], ["Zr", 0.3261, 0.9971, 0.2046], ["Ti", 0.8821, 0.3886, 0.2258], ["O", 0.7835, 0.2854, 0.1272], ["Ti", 0.6161, 0.8703, 0.3986], ["Ti", 0.4924, 0.4836, 0.2092], ["Zr", 0.0601, 0.6922, 0.3631], ["Zr", 0.2208, 0.4511, 0.9408], ["O", 0.4935, 0.7295, 0.9109], ["Ti", 0.3623, 0.7175, 0.3427], ["O", 0.4259, 0.1099, 0.2931], ["O", 0.8962, 0.0254, 0.2208], ["Zr", 0.9572, 0.6267, 0.1067], ["Ti", 0.8818, 0.8913, 0.3075], ["Ti", 0.9721, 0.2131, 0.5746], ["Ti", 0.0709, 0.6901, 0.8611], ["O", 0.5525, 0.4773, 0.0573], ["O", 0.8928, 0.6828, 0.4491], ["O", 0.4188, 0.6506, 0.4819], ["O", 0.4608, 0.2772, 0.6958], ["O", 0.9579, 0.5235, 0.2909], ["O", 0.5236, 0.432, 0.5463], ["O", 0.7954, 0.8945, 0.4582], ["O", 0.7218, 0.3644, 0.6753], ["O", 0.2639, 0.4331, 0.6087], ["O", 0.7723, 0.9136, 0.6792], ["O", 0.3658, 0.5883, 0.2384], ["O", 0.3348, 0.5836, 0.0038], ["O", 0.9055, 0.5449, 0.6431], ["Ti", 0.4061, 0.4289, 0.6709], ["Ti", 0.8842, 0.5089, 0.4616], ["O", 0.0854, 0.5579, 0.9958], ["Zr", 0.0897, 0.4638, 0.631], ["O", 0.1582, 0.2808, 0.9165], ["O", 0.6068, 0.0233, 0.4524], ["O", 0.9236, 0.7602, 0.2215], ["O", 0.3752, 0.4381, 0.8441], ["O", 0.3101, 0.8115, 0.1745], ["O", 0.1259, 0.0448, 0.7943], ["O", 0.7291, 0.8059, 0.0313], ["O", 0.9088, 0.1529, 0.7434], ["O", 0.8338, 0.4965, 0.1027], ["O", 0.7289, 0.5379, 0.5097], ["O", 0.4678, 0.8476, 0.3419], ["O", 0.1236, 0.6502, 0.1971], ["O", 0.2268, 0.1121, 0.1122], ["O", 0.1331, 0.5552, 0.7847], ["Ti", 0.4878, 0.8914, 0.9159], ["Ti", 0.4899, 0.7035, 0.6095], ["O", 0.2229, 0.749, 0.404], ["O", 0.7053, 0.8645, 0.2617], ["O", 0.6368, 0.9473, 0.8743], ["O", 0.2463, 0.983, 0.5822], ["Ti", 0.2432, 0.6914, 0.0934], ["O", 0.9442, 0.7642, 0.74], ["Ti", 0.0096, 0.9244, 0.7425], ["Ti", 0.0545, 0.1809, 0.8277], ["Zr", 0.7165, 0.3991, 0.9823], ["Ti", 0.5648, 0.1731, 0.3262], ["O", 0.9248, 0.7071, 0.9489], ["O", 0.1506, 0.8183, 0.7583], ["O", 0.7737, 0.0681, 0.0206], ["O", 0.0761, 0.2872, 0.6984], ["Ti", 0.6042, 0.2698, 0.6267], ["O", 0.9629, 0.364, 0.5178], ["O", 0.0039, 0.9589, 0.594], ["Zr", 0.7579, 0.0948, 0.8341], ["Ti", 0.88, 0.1506, 0.1146], ["O", 0.6271, 0.767, 0.5329]]}, "structure_after_r2scan": {"lattice_angstrom": [[11.193, 0.398, 0.048], [0.398, 11.136, -0.045], [0.048, -0.045, 11.392]], "sites_fractional": [["O", 0.6319, 0.5043, 0.8469], ["O", 0.5901, 0.5588, 0.2936], ["O", 0.195, 0.7222, 0.977], ["O", 0.7889, 0.3876, 0.3507], ["Zr", 0.7893, 0.7988, 0.8719], ["O", 0.7313, 0.2539, 0.8803], ["O", 0.4823, 0.9454, 0.0713], ["O", 0.4367, 0.8416, 0.7264], ["O", 0.6202, 0.2669, 0.4546], ["Zr", 0.833, 0.7661, 0.5912], ["Ti", 0.2697, 0.9162, 0.7431], ["Ti", 0.7702, 0.5169, 0.7288], ["O", 0.2258, 0.9944, 0.348], ["O", 0.4704, 0.6016, 0.7265], ["Ti", 0.627, 0.4471, 0.4101], ["O", 0.8856, 0.9471, 0.8695], ["O", 0.5135, 0.3507, 0.2689], ["Ti", 0.7351, 0.0416, 0.5476], ["Zr", 0.658, 0.9513, 0.1041], ["O", 0.7156, 0.6945, 0.7316], ["O", 0.835, 0.149, 0.5062], ["O", 0.9836, 0.1604, 0.9779], ["O", 0.0768, 0.1122, 0.5119], ["O", 0.654, 0.1336, 0.6718], ["Ti", 0.1311, 0.2186, 0.08], ["O", 0.6413, 0.1062, 0.2161], ["Ti", 0.14, 0.9561, 0.4692], ["Ti", 0.484, 0.5605, 0.9121], ["O", 0.9949, 0.2541, 0.1853], ["O", 0.2251, 0.3385, 0.1109], ["O", 0.8553, 0.4728, 0.8517], ["O", 0.0224, 0.8815, 0.3675], ["O", 0.345, 0.9795, 0.8754], ["O", 0.078, 0.5573, 0.4779], ["Zr", 0.3369, 0.9926, 0.2106], ["Ti", 0.8802, 0.3808, 0.2185], ["O", 0.7764, 0.2868, 0.1211], ["Ti", 0.6127, 0.8782, 0.3996], ["Ti", 0.4856, 0.4917, 0.1961], ["Zr", 0.06, 0.6898, 0.3605], ["Zr", 0.23, 0.4305, 0.9601], ["O", 0.473, 0.7236, 0.9368], ["Ti", 0.3607, 0.7351, 0.3646], ["O", 0.4117, 0.126, 0.293], ["O", 0.8836, 0.0206, 0.2017], ["Zr", 0.9635, 0.6159, 0.108], ["Ti", 0.875, 0.8928, 0.2981], ["Ti", 0.9659, 0.2108, 0.5755], ["Ti", 0.0792, 0.6866, 0.864], ["O", 0.5727, 0.4795, 0.0513], ["O", 0.8895, 0.6875, 0.4372], ["O", 0.4298, 0.6991, 0.509], ["O", 0.476, 0.3067, 0.7072], ["O", 0.9562, 0.5144, 0.2842], ["O", 0.521, 0.4498, 0.5433], ["O", 0.7973, 0.9078, 0.4516], ["O", 0.737, 0.3721, 0.6599], ["O", 0.2633, 0.4364, 0.6107], ["O", 0.7835, 0.9365, 0.6746], ["O", 0.362, 0.6002, 0.2713], ["O", 0.3571, 0.5399, 0.0563], ["O", 0.8992, 0.5612, 0.6272], ["Ti", 0.4072, 0.4535, 0.67], ["Ti", 0.8839, 0.5092, 0.4492], ["O", 0.0844, 0.5294, 0.996], ["Zr", 0.0861, 0.464, 0.6265], ["O", 0.1628, 0.2679, 0.9138], ["O", 0.5974, 0.0363, 0.4468], ["O", 0.9229, 0.7546, 0.2193], ["O", 0.3682, 0.4626, 0.8476], ["O", 0.3046, 0.811, 0.1918], ["O", 0.1296, 0.0389, 0.7797], ["O", 0.7259, 0.7961, 0.0328], ["O", 0.9196, 0.1217, 0.7309], ["O", 0.8439, 0.4897, 0.0926], ["O", 0.7235, 0.5439, 0.4928], ["O", 0.4636, 0.8642, 0.3382], ["O", 0.1289, 0.6386, 0.1979], ["O", 0.2158, 0.0834, 0.1102], ["O", 0.1209, 0.5549, 0.7779], ["Ti", 0.4774, 0.8883, 0.9071], ["Ti", 0.5161, 0.7254, 0.6365], ["O", 0.2113, 0.7632, 0.4226], ["O", 0.7, 0.8672, 0.261], ["O", 0.63, 0.9412, 0.8703], ["O", 0.2531, 0.9449, 0.5909], ["Ti", 0.2618, 0.6785, 0.1158], ["O", 0.9404, 0.7598, 0.751], ["Ti", 0.9975, 0.9269, 0.7362], ["Ti", 0.0547, 0.1803, 0.8232], ["Zr", 0.7328, 0.405, 0.9695], ["Ti", 0.5517, 0.1822, 0.3217], ["O", 0.9382, 0.7121, 0.9598], ["O", 0.1472, 0.8179, 0.777], ["O", 0.7536, 0.0695, 0.0117], ["O", 0.0559, 0.2925, 0.703], ["Ti", 0.6099, 0.2919, 0.6173], ["O", 0.9685, 0.364, 0.5087], ["O", 0.0012, 0.888, 0.5858], ["Zr", 0.7524, 0.0849, 0.8233], ["Ti", 0.8671, 0.144, 0.096], ["O", 0.6411, 0.788, 0.5365]]}, "run_times": ["r²SCAN and HSE06 on the channel's crystal in our DFT code (8 atoms): 8 s on 16 vCPUs (Intel Xeon).", "melt and quench of the insulator on the channel with PET-MAD, 10 runs (279 atoms): 669 to 2,172 s each on 16 vCPUs (AMD EPYC, Intel Xeon).", "r²SCAN relaxation of the stack in our DFT code, 10 runs (375 atoms): 197 to 633 s each on 16 vCPUs (AMD EPYC, Intel Xeon).", "melt, quench and vibrations of the glass with PET-MAD, on its energy's gradient, 6 runs (102 atoms): 3,363 to 4,327 s each on 4 vCPUs (AMD EPYC).", "r²SCAN relaxation of the glass in our DFT code, 6 runs (102 atoms): 132 to 402 s each on 16 vCPUs (AMD EPYC).", "levels of the glass in our DFT code, once with HSE06 and twice with dielectric-dependent PBE0, 6 runs (102 atoms): 235 to 548 s each on 16 vCPUs (AMD EPYC)."]}